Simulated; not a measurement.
{"formula": "BaSrPtZn", "space_group": "R3m", "property": "plasma frequency and Fermi velocity", "method": {"name": "r²SCAN+rVV10", "program": "The DFT code and BoltzTraP2 26.3.1", "known_error": "In our tests on 28 metals, its plasma frequencies missed the measured ones by 13% in the median and were mostly too high, most of all in the magnets Fe and FeSn, at 1.7 and 2.6 times the measured."}, "notes": ["BoltzTraP2 interpolated the bands from 438 irreducible k-points. The sums over the Fermi surface are at 300 K, without spin–orbit coupling. The plasma frequency is Drude's, unscreened. All electrons are taken to have one mean free path λ, which isn't calculated. Correlations that make electrons heavier are left out."], "structure": {"cell": {"a": 4.448, "c": 24.204}, "sites": [["Ba", "3a", 0, 0, 0], ["Sr", "3a", 0, 0, 0.1686], ["Pt", "3a", 0, 0, 0.7548], ["Zn", "3a", 0, 0, 0.4219]], "relaxed_in": "r²SCAN+rVV10", "starting_structure": "a calculated one from the Alexandria database"}, "values": {"plasma_frequency_eV": 2.6, "rms_fermi_velocity_1e5_m_per_s": 4.21, "resistivity_times_mean_free_path_1e-16_ohm_m2": 34.1, "lowest_plasma_frequency_eV": 2.57, "highest_plasma_frequency_eV": 2.65, "resistivity_times_mean_free_path_along_best_axis_1e-16_ohm_m2": 33.6, "resistivity_times_mean_free_path_along_worst_axis_1e-16_ohm_m2": 34.3}, "ground_state": {"method": "r²SCAN+rVV10", "program": "dft", "energy_above_hull_meV_per_atom": 0, "magnetic_order": "none"}, "notes_on_the_results": {"notes": ["The plasma frequency is 2.57 eV in the ab plane and 2.65 along c, with a root mean square of 2.60. On their own k-mesh, these sums have 0.50 states per eV and atom at the Fermi level.", "The resistivity times λ is 34.3 × 10⁻¹⁶ Ω m² in the ab plane and 33.6 along c, with a harmonic mean of 34.1."]}, "run_times": {"this_property": ["r²SCAN+rVV10 single point with band energies, 2 runs (4 atoms, 392 k-points): 17 s (bands at 66 k-points) and 46 s (bands at 169 k-points) on 4 vCPUs (AMD EPYC).", "r²SCAN+rVV10 single point with band energies, 3 runs (4 atoms, 392 k-points): from 13 s (bands at 438 k-points) to 21 s (bands at 320 k-points) on 16 vCPUs (AMD EPYC), summing to 51 s.", "BoltzTraP2, band interpolation and Boltzmann transport, 3 runs (4 atoms, 3 bands): from 4 s (169 irreducible k-points) to 5 s (438 irreducible k-points) on 4 vCPUs (Intel Xeon), summing to 14 s.", "Together these used 19 vCPU-minutes."]}}